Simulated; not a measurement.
{"film": "amorphous In–Zn oxide (In:Zn = 1:2)", "defect": "one added H", "method": "Plane-wave PAW DFT in VASP 6.6.1, with the potentials In_d, Ga_d_GW, Zn, O and H, at 450 eV, in a periodic amorphous cell of about 72 metal atoms, made self-consistent at the one k-point (¼, ¼, ¼). Each run begins with a rough one in PBEsol, which in a charged cell gives a BRMIX warning, as it starts from neutral atoms. Every run is a single point at a structure that r²SCAN relaxed in our DFT code, in a cell that a learned potential had quenched. A defect's structure is a minimum from a search about one site. It needn't be the lowest there, nor its charge the stable one. The cell has one defect for about 100 O, and a uniform background cancels any charge. Its O are matched to the perfect film's by the least movement, which also names any vacant site, and a distance from the defect is from the nearest of that site and its H. The O K edge is the absorption of X-rays by one O's 1s electron, in the dipole approximation, as the mean of three polarisations. The cell is made self-consistent, without spin, with a whole 1s electron or half of one taken from that O and from the cell, in the meta-GGA r²SCAN or LAK. With that density held, the empty levels are found at four special k-points. A line's energy is its level, plus the cost in total energy of the whole hole in the same functional, plus one constant for each method, which puts crystalline ZnO's highest peak at 537.6 eV, the median of seven published spectra, which span 1.1 eV. Lines are Gaussians, 1 eV wide at half height, and there are no vibrations or excitations of a second electron. Everything is for 528 to 548 eV. The edge is where the cross-section first reaches 0.25 Mb, the mean energy is weighted by it, and a peak is a maximum that stands out by 3% of the highest. An initial-state shift is the depth of r²SCAN's 1s level with no hole, less the mean in the perfect cell. For that, the levels of the half of the atoms that lie furthest from the defect are aligned with the perfect cell's. The O is the hydroxyl's, or at a vacancy the one within 4 Å whose level the vacancy changes most, up or down. It's compared with the O at the same site of the perfect film. A film's spectrum would be the mean over all its O. The initial-state shifts aren't corrected for the charged defect's periodic images or background. In, Ga and Zn count as bonded to O within 2.65, 2.35 and 2.5 Å, and to H within 2.45, 2.2 and 2.25, and H to O within 1.3.", "film's_making": "The film is modelled by 7 cubic, periodic and stoichiometric cells of 156 atoms, with no surface and no hydrogen of their own. A learned potential cooled each from a melt, at 10 K/ps from 1,900 to 700 K, at no pressure. 1 more of this film's cells was dropped for beginning to crystallise. r²SCAN relaxed the cells to zero pressure, though a cube keeps a shear stress of about 1 GPa, and aged them: it put a vacancy (neutral, and +2) or a proton at each O, or a hydride beside each metal atom, relaxed, undid that and relaxed again, and kept any form that was over 0.04 eV lower with no O–O or metal–metal bond. A wider search can still find lower ones. A sputtered or ALD film isn't made so, and its structure may differ.", "known_errors": "At three sites in r²SCAN with a whole hole, a 3×3×3 mesh in place of the four k-points changed the cross-section by 1% on average, and moved the edge and peaks by at most 0.1 eV, though a faint peak can come or go. No larger cell was tried, and no second code has repeated a spectrum.", "lab_check": "Six measured peaks of crystalline β-Ga₂O₃, In₂O₃ and Mg(OH)₂ were compared with our nearest ones. On the scale that we had fixed beforehand, from the highest peaks of ZnO and MgO, r²SCAN's with a whole hole were 1.0 eV off on average, or 30% of the peaks' spacing, which misses our bar of 15%. That matched different peaks of MgO, so after seeing the spectra we set the scale here on ZnO alone. On it the miss is 0.5 eV (15%) with a whole hole in either functional, which is no fresh test. Half a hole does as well on the oxides, but gives no separate first peak in the hydroxide. The heights weren't checked, and we found no measured spectrum of a film like these or of a defect.", "series": "O K edges: added H atoms in amorphous In–Zn oxide (In:Zn = 1:2)", "cell": {"name": "cell 3, site 136", "atoms_with_no_defect": "In24 Zn48 O84", "side_Å": 12.44, "film's_density_g/cm³": 6.17}, "charge": "+1", "hydrogen_is": "a hydroxyl", "atoms_within_4_Å_of_the_defect_or_described_below,_by_their_numbers_in_this_cell,_xyz_in_Å": "H 156: 0.00 0.00 0.00; O 74: 0.90 -0.31 0.20; O 150: -0.66 1.33 -1.31; Zn 63: 1.57 1.01 -1.43; Zn 46: -0.98 -0.86 -2.09; Zn 30: 0.91 -2.33 -0.03; In 23: 1.37 0.48 2.15; Zn 58: -0.03 2.64 0.11; O 111: -1.58 -2.27 -0.23; O 93: -0.70 -0.23 2.78; In 20: -2.16 -1.26 1.52; O 107: 0.52 -2.09 -2.00; O 136: -2.59 0.81 1.20; Zn 36: -2.61 1.26 -0.72; O 95: 0.28 2.36 2.02; O 110: 1.71 2.85 -0.67; O 103: -2.91 -0.35 -1.84; O 131: 3.14 0.05 -1.89; In 16: -1.67 1.83 2.87; O 138: 3.36 1.22 1.32; O 78: 2.11 -1.31 2.95; O 124: -0.66 -0.05 -3.82; O 127: 2.91 -2.66 -0.36", "O": "atom 74", "is": "a hydroxyl's O", "neighbours_(and_how_many_O_each_metal_has)": "Zn at 2.04 Å (4 O), In at 2.16 Å (6 O), Zn at 2.20 Å (5 O); H at 0.974 Å", "from_the_defect_Å": 0.97, "in_the_perfect_film": "Zn at 1.92 Å (4 O), Zn at 1.98 Å (5 O), In at 2.07 Å (6 O)", "moved_from_there_Å": 0.09, "initial-state_shift_in_r²SCAN_eV": 1.36, "of_which_the_change_from_the_perfect_film_eV": 1.67, "absorption_in_the_perfect_film": {"cross-section_in_Mb_at_every_0.5_eV_from_528_eV": {"r²SCAN, whole hole": "0.00 0.00 0.00 0.00 0.01 0.04 0.11 0.21 0.37 0.63 1.00 1.22 1.08 0.86 0.68 0.61 0.60 0.59 0.58 0.52 0.51 0.57 0.59 0.54 0.50 0.49 0.46 0.43 0.43 0.44 0.43 0.44 0.48 0.49 0.47 0.44 0.38 0.32 0.30 0.31 0.34", "r²SCAN, half a hole": "0.00 0.00 0.00 0.01 0.04 0.09 0.16 0.25 0.40 0.63 0.98 1.20 1.18 1.01 0.84 0.77 0.76 0.76 0.69 0.62 0.65 0.69 0.68 0.65 0.65 0.62 0.55 0.52 0.52 0.51 0.51 0.55 0.58 0.57 0.56 0.49 0.40 0.36 0.35 0.37 0.40", "LAK, whole hole": "0.00 0.00 0.00 0.00 0.01 0.05 0.11 0.22 0.38 0.66 1.04 1.21 1.02 0.81 0.65 0.59 0.57 0.57 0.56 0.50 0.49 0.54 0.56 0.52 0.49 0.48 0.45 0.42 0.42 0.43 0.43 0.44 0.48 0.48 0.46 0.43 0.37 0.32 0.30 0.31 0.34"}, "peaks_in_eV_(and_Mb)": {"r²SCAN, whole hole": "533.5 (1.22), 538.8 (0.59), 544.3 (0.49)", "r²SCAN, half a hole": "533.6 (1.21), 538.6 (0.69), 544.0 (0.58)", "LAK, whole hole": "533.4 (1.22), 538.9 (0.56), 544.3 (0.48)"}, "edge_eV": {"r²SCAN, whole hole": 531.65, "r²SCAN, half a hole": 531.48, "LAK, whole hole": 531.62}, "mean_energy_eV": {"r²SCAN, whole hole": 538.46, "r²SCAN, half a hole": 538.55, "LAK, whole hole": 538.44}}, "absorption_with_the_defect": {"cross-section_in_Mb_at_every_0.5_eV_from_528_eV": {"r²SCAN, whole hole": "0.00 0.00 0.00 0.00 0.00 0.00 0.00 0.00 0.01 0.03 0.08 0.19 0.37 0.70 1.20 1.70 1.65 1.08 0.73 0.66 0.66 0.67 0.64 0.66 0.72 0.74 0.76 0.75 0.64 0.54 0.51 0.51 0.48 0.44 0.41 0.38 0.38 0.38 0.37 0.35 0.34", "r²SCAN, half a hole": "0.00 0.00 0.00 0.00 0.00 0.00 0.00 0.00 0.01 0.04 0.10 0.17 0.27 0.47 0.84 1.31 1.44 1.22 0.96 0.84 0.84 0.80 0.72 0.72 0.78 0.86 0.95 0.93 0.83 0.75 0.73 0.70 0.65 0.60 0.53 0.47 0.48 0.47 0.45 0.43 0.38", "LAK, whole hole": "0.00 0.00 0.00 0.00 0.00 0.00 0.00 0.00 0.01 0.03 0.08 0.18 0.35 0.66 1.15 1.69 1.74 1.14 0.72 0.64 0.63 0.64 0.62 0.63 0.68 0.70 0.71 0.71 0.65 0.54 0.48 0.49 0.49 0.45 0.41 0.39 0.38 0.38 0.37 0.35 0.34"}, "peaks_in_eV_(and_Mb)": {"r²SCAN, whole hole": "535.7 (1.77), 541.2 (0.77)", "r²SCAN, half a hole": "535.8 (1.45), 541.1 (0.96)", "LAK, whole hole": "535.8 (1.82), 541.4 (0.72)"}, "edge_eV": {"r²SCAN, whole hole": 533.69, "r²SCAN, half a hole": 533.92, "LAK, whole hole": 533.73}, "mean_energy_eV": {"r²SCAN, whole hole": 539.4, "r²SCAN, half a hole": 540.0, "LAK, whole hole": 539.4}}, "change_from_the_perfect_film_eV": {"edge": {"r²SCAN, whole hole": 2.04, "r²SCAN, half a hole": 2.43, "LAK, whole hole": 2.11}, "mean energy": {"r²SCAN, whole hole": 0.94, "r²SCAN, half a hole": 1.45, "LAK, whole hole": 0.96}}, "run_times": ["r²SCAN ground state, with core levels and field gradients, in VASP, 2 runs (156 to 157 atoms): 632 to 704 s each on 16 vCPUs (AMD EPYC).", "r²SCAN single point with a core hole, and its absorption at that density, in VASP, 2 runs (156 to 157 atoms): 1,601 to 1,811 s each on 16 vCPUs (AMD EPYC).", "r²SCAN single point with half a core hole, and its absorption at that density, in VASP, 2 runs (156 to 157 atoms): 1,266 to 1,362 s each on 16 vCPUs (AMD EPYC, Intel Xeon).", "LAK single point with a core hole, and its absorption at that density, in VASP, 2 runs (156 to 157 atoms): 1,866 to 2,276 s each on 16 vCPUs (AMD EPYC).", "LAK ground state, with core levels and field gradients, in VASP, 2 runs (156 to 157 atoms): 774 to 844 s each on 16 vCPUs (AMD EPYC, Intel Xeon)."]}